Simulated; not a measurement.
{"property": "capture of carriers at a defect's level", "host": "α-quartz SiO₂", "formula": "SiO2", "space_group": "P3_221", "defect": "an interstitial F next to an interstitial H", "symbol": "F_i–H_i", "level": "(-1/-2)", "series": ["Capture at the levels of F_i–H_i in α-quartz SiO₂", "Capture at the (-1/-2) level of F_i in α-quartz SiO₂, alone and with a neighbouring defect", "Capture at the (-1/-2) level of H_i in α-quartz SiO₂, alone and with a neighbouring defect"], "method": "Every value is calculated by DFT, and not measured, in our plane-wave PAW DFT code. Each is under its method's name: the screened hybrid HSE06; DD-r²SCAN, which is r²SCAN with a share of 1/ε∞ = 0.417 of unscreened exact exchange; the middle-range hybrid HISS; or plain r²SCAN, whose gap is too narrow. The cell has 144 sites, on r²SCAN's lattice, with one mean-value k-point and smooth cutoffs centred on 510 eV (HSE06 and HISS) and 570 eV (DD-r²SCAN and r²SCAN). Each charge's start came from a search of many sites, shapes and spins in r²SCAN and HSE06, on an earlier build. HSE06 relaxed those starts. To find two states that a downhill path joins, one charge's structure is then given the other charge and relaxed. Each method relaxed both states at those spins, and followed each along the line through the minima, with closed shells kept unpolarised. Lower electronic states were searched for at both minima's structures, and not at the other points. The points take a looser SCF tolerance than the default, which moved a test's energy by under 0.2 meV. Where the carrier leaves its orbital on the defect, the difference of the two curves is extended as a straight line. Levels have Kumagai and Oba's correction (Phys. Rev. B 89, 195205), and count from that method's own band edges. The ions beyond the cell are added, as a second vibration that a point charge displaces, to the relaxation energies, Huang–Rhys factors, light, barriers and cross-sections. Cross-sections follow Alkauskas, Yan and Van de Walle (Phys. Rev. B 90, 075202), on each method's anharmonic curves. All take HSE06's electron–phonon coupling with the bands within 26 meV of the edge, uncorrected for the cell's charge, and a point charge's Sommerfeld factor at HSE06's harmonic mean mass. That analysis is by our own code. There is no spin–orbit coupling, dispersion term, vibrational entropy or narrowing of the gap by vibrations.", "lab_check": {"result": "This kind missed most of the marks that were set before it was compared with measurements. Only its levels passed. The figures are HSE06's, mostly for Si, Ge and GaN, and no gate oxide or silicon nitride was checked.", "levels": "Passed in HSE06 and DD-r²SCAN, and missed in the other two. 55 of 57 were found, and missed by 0.13 eV on average (10% of the gap), and by up to 0.67. DD-r²SCAN's missed by 0.13, HISS's by 0.18 and r²SCAN's by 0.28. Differences within a host missed by 0.14 eV, which is 90% of their mean size, though those over 0.2 eV had the right sign in 93% of pairs. The only three in oxides (Ga₂O₃ and ZnO) were all about 0.4 eV too shallow (34 to 71% of their depth). HSE06's gaps of GaN and AlN are 8% too narrow, and the other hybrids' 5 to 16% too wide. Oxides' gaps may be further off.", "relaxation_energies": "Missed. 20 were too large by 0.17 eV on average (53% of the measured mean), as an offset and not a factor, and the other hybrids' were larger still. In GaN about 0.07 eV of that comes from how the measured ones are defined. Changes within a host were good to 28%, and those over 0.1 eV had the right sign in 96% of pairs. Ten phonon energies were 37% too low, largely as they leave out the ions beyond the cell.", "light": "Missed. All 16 energies were too low, by 0.45 eV on average (17%; DD-r²SCAN's missed by 12% and HISS's by 11%) and by up to 1.3 in ZnO, though changes over 0.2 eV within a host all had the right sign. Ten widths in GaN were within 11% on average, but their order was unreliable.", "cross_sections": "Missed badly. 30 of 44 got a value. The 16 that release under three times their relaxation energy were off by a median factor of 10, and by up to 10⁵. The other 14 were off by a median factor of about 6,000, and by up to 10¹⁰ or more, nearly all too low, as were all 7 at attractive centres.", "barriers": "Missed. The cross-sections' own had a value for only 11, which missed by 0.02 eV on average, or as much as their size. Of the 16 classical barriers on the curves, 8 were under 0.1 eV, and the rest were 0.12 to 2.3 eV. So a high barrier or a small cross-section here doesn't show that the real capture is slow."}, "known_error": "A random sample, of 69 levels of 25 defects, was repeated in HSE06 in a cell about twice as large, at one k-point. In gaps over 2 eV the levels moved by 0.3% of the gap on average, the relaxation energies by 1.5% of their mean and the barriers by 5% of theirs. In narrower gaps those were 1.3%, 7% and 27%, the last mostly in a few cases. Cross-sections typically moved under twofold, but at worst by over 10⁵ (in Ge). By the later, fuller set of those repeats, about one in nine distances between the minima, and one in seven Huang–Rhys factors, moved by 10% or more. Searching 26 crossings in all coordinates changed their barriers by about 20% of their mean, and lowered 5 by over 0.1 eV. In a small cell, VASP's HSE06 repeated 172 sums of the two relaxation energies to 0.3% of their mean in the wider gaps, and to 0.5% in the narrower. In one more it ended in another electronic state, and was 55% higher. A barrier that rests on an extended curve is rough. Searching 61 defects again, with three times the random moves, found a lower state at 7 of their 183 stable charges (4%).", "definitions": "Q is the mass-weighted distance along the straight line from the higher charge's minimum (x = 0) to the lower's (x = 1). A charge's relaxation energy is its energy at the other's structure above its own minimum. Its phonon energy is from the cell's curvature along Q about that minimum, and its Huang–Rhys factor counts the phonons in its relaxation. A barrier on the curves is the least classical energy at which the two states meet, with the carrier at its band's edge. Tunnelling or a crossing off the line can make a real activation energy far lower, and a repulsive centre's field adds to it. Marcus's is (released − λ)²/4λ, for the mean relaxation energy λ, where the two are within twofold. A capture is inverted if it releases more than the final charge's relaxation energy. Light's energies are vertical ones, between the level and that band's edge. They're given where they lie in the gap and both charges keep the carrier on the defect, and don't show that it glows. A width is at half height, for a Gaussian. It takes one vibration along the line for all those in the cell, and so is narrower than they would give wherever soft and stiff ones both take part. A cross-section is for direct capture by many phonons alone, into one final structure, and is the coefficient over √(3kT/m), with the density-of-states mass. It leaves out capture through excited or hydrogen-like states, other vibrations, Auger capture and light, so a real one can be far larger. The carrier is taken to be in its band, though many oxides trap holes by themselves. A host's atom between the sites, with an empty site beside it, has sometimes just swung aside by about 1 Å, with its bonds whole. A small v is a vacancy.", "notes_with_values_in_HSE06_unless_they_name_another_method": ["Some of these results are doubtful; see the notes after them."], "band_gap_eV": {"HSE06": 7.82, "DD-r²SCAN": 10.58, "HISS": 8.97, "r²SCAN": 6.61}, "level_above_valence_band_eV": {"HSE06": 5.28, "DD-r²SCAN": 7.2, "HISS": 6.09, "r²SCAN": 4.44}, "distance_between_the_minima_u½Å": {"HSE06": 3.67, "DD-r²SCAN": 4.34, "HISS": 4.27, "r²SCAN": 3.55}, "longest_move_of_an_atom_Å": {"HSE06": 0.37, "DD-r²SCAN": 0.45, "HISS": 0.45, "r²SCAN": 0.34}, "part_of_each_relaxation_energy_from_ions_beyond_the_cell_eV": 0.33, "states": [{"charge": -1, "net_spin_μB": 1, "structure_in_HSE06": "One H lies between the sites, with 1 Si at 2.19 Å, 6 O at 2.30 to 2.61 Å and 1 F at 2.55 Å. One F lies between the sites, with 1 Si at 1.69 Å. Those two atoms are 2.55 Å apart.", "relaxation_energy_eV": {"HSE06": 1.98, "DD-r²SCAN": 2.29, "HISS": 2.27, "r²SCAN": 1.8}, "phonon_energy_meV": {"HSE06": 31, "DD-r²SCAN": 28, "HISS": 28, "r²SCAN": 30}, "Huang_Rhys_factor": {"HSE06": 56.0, "DD-r²SCAN": 73.0, "HISS": 71.0, "r²SCAN": 51.0}}, {"charge": -2, "net_spin_μB": 0, "structure_in_HSE06": "One H lies between the sites, with 1 Si at 1.52 Å. One F lies between the sites, with 1 Si at 1.73 Å. Those two atoms are 2.30 Å apart.", "relaxation_energy_eV": {"HSE06": 2.47, "DD-r²SCAN": 2.69, "HISS": 2.71, "r²SCAN": 2.34}, "phonon_energy_meV": {"HSE06": 54, "DD-r²SCAN": 52, "HISS": 53, "r²SCAN": 52}, "Huang_Rhys_factor": {"HSE06": 43.0, "DD-r²SCAN": 48.0, "HISS": 47.0, "r²SCAN": 41.0}}], "electron_capture": {"reaction": "F_i–H_i(-1) + e⁻ → F_i–H_i(-2)", "centre": "repulsive", "energy_released_eV": {"HSE06": 2.54, "DD-r²SCAN": 3.38, "HISS": 2.88, "r²SCAN": 2.17}, "barrier_on_the_curves_eV": {"HSE06": 0.0, "DD-r²SCAN": 0.1, "HISS": 0.01, "r²SCAN": 0.0}, "Marcus's_barrier_eV": {"HSE06": 0.01, "DD-r²SCAN": 0.08, "HISS": 0.02, "r²SCAN": 0.0}, "emitted_light_eV": {"HSE06": 0.07, "DD-r²SCAN": 0.7, "HISS": 0.18}, "absorbed_light_that_frees_the_carrier_eV": {"HSE06": 4.52, "DD-r²SCAN": 5.67, "HISS": 5.15, "r²SCAN": 3.97}, "doubts_on_the_cross_section": "A point charge overstates the repulsion of so heavy or weakly screened a carrier.", "direct_multiphonon_cross_section_at_300_K_cm²": {"HSE06": 4.6e-18, "DD-r²SCAN": 7.7e-19, "HISS": 5.7e-18, "r²SCAN": 3.6e-18}, "its_range_among_the_hybrids_in_decades": 0.9, "in_HSE06": {"coupling_eV_per_u½Å": 0.089, "coupling_taken_at": "F_i–H_i(-2)", "Sommerfeld_factor_at_300_K": 3.5e-05, "coefficient_at_300_K_cm³_per_s": 7.6e-11, "cross_section_cm²": {"150 K": 2.2e-19, "450 K": 1.7e-17}, "its_activation_energy_near_300_K_eV": 0.09}}, "hole_capture": {"reaction": "F_i–H_i(-2) + h⁺ → F_i–H_i(-1)", "centre": "attractive", "energy_released_eV": {"HSE06": 5.28, "DD-r²SCAN": 7.2, "HISS": 6.09, "r²SCAN": 4.44}, "barrier_rests_on_an_extended_curve_in": "DD-r²SCAN and r²SCAN", "barrier_on_the_curves_eV": {"HSE06": "not found, as too few points count", "DD-r²SCAN": "over 2.5", "HISS": "not found, as too few points count", "r²SCAN": "1.8 to over 2.5, by where the extension begins"}, "Marcus's_barrier_eV": {"HSE06": 1.05, "DD-r²SCAN": 2.23, "HISS": 1.31, "r²SCAN": 0.67}, "emitted_light_eV": {"HSE06": 3.3, "DD-r²SCAN": 4.91, "HISS": 3.82, "r²SCAN": 2.63}, "its_width_at_0_K_eV": {"HSE06": 0.68, "DD-r²SCAN": 0.72, "HISS": 0.71, "r²SCAN": 0.65}, "absorbed_light_that_frees_the_carrier_eV": {"HSE06": 7.75, "DD-r²SCAN": 9.89, "HISS": 8.8}, "doubts_on_the_cross_section": "An attractive centre often captures much faster through its hydrogen-like states.", "direct_multiphonon_cross_section_at_300_K_cm²": {"DD-r²SCAN": "under 1e-24"}, "in_HSE06": {"coupling_eV_per_u½Å": 0.015, "coupling_taken_at": "F_i–H_i(-1)", "Sommerfeld_factor_at_300_K": 130.0}}, "agreement_between_methods": {"the_level_lies": {"in the gap's upper half": "HSE06, DD-r²SCAN, HISS and r²SCAN"}, "the_electron's_capture_is": {"inverted": "HSE06, DD-r²SCAN and HISS", "not inverted": "r²SCAN"}, "the_hole's_capture_is": {"inverted": "HSE06, DD-r²SCAN, HISS and r²SCAN"}, "range_of_λ_among_the_hybrids_as_percent_of_its_mean": 11}, "atoms_in_HSE06": {"orbital_that_takes_the_carrier": "By Löwdin's projections at x = 0.5 and one k-point, which can make like atoms differ, it has 61% on H1 (mostly s), 10% on Si1 (mostly p), 7% on O1 (mostly p) and 7% on O2 (mostly p), and 0% on the half of the atoms that is furthest from the defect.", "bonds_and_near_distances_that_change_most_Å_from_-1_to_-2": ["Si1–H1 2.189 → 1.522", "O3–Si1 1.656 → 1.780", "Si1–O1 1.680 → 1.759", "Si1–O4 1.720 → 1.789", "O2–Si1 1.696 → 1.755", "Si1–F1 1.692 → 1.729"], "columns": "atom | place at x = 0, in Å from the defect's middle | move to x = 1, in Å | moments at x = 0 and 1, in μB | Bader charges likewise", "nearest_atoms": ["H1 | 0.13 1.08 0.67 | -0.30 -0.11 -0.19 | 0.61 0.00 | 0.01 -0.72", "F1 | -0.13 -1.08 -0.67 | 0.14 -0.01 0.11 | 0.01 0.00 | -0.89 -0.90", "Si1 | -1.47 -0.19 -0.12 | 0.23 0.19 0.10 | 0.07 0.00 | 3.35 3.29", "O1 | -1.13 0.85 -1.39 | -0.05 -0.09 -0.22 | 0.05 0.00 | -1.66 -1.66", "O2 | -1.05 -0.74 1.43 | -0.15 -0.08 0.10 | 0.05 0.00 | -1.66 -1.66", "O3 | -2.62 -1.23 -0.71 | 0.15 0.10 0.08 | 0.00 0.00 | -1.67 -1.65", "O4 | -2.52 0.97 0.59 | -0.02 0.12 -0.05 | 0.02 0.00 | -1.66 -1.65"]}, "curves_in_HSE06": {"columns": "x | Q in u½Å | the cell's energy in eV above its own minimum, of F_i–H_i(-1) | of F_i–H_i(-2). Brackets mark a point that the curve leaves out, as one charge's electrons are changing their state there or before it, and a dash one that wasn't obtained.", "points": ["-1.22 | -4.48 | 2.606 | 6.502", "-0.91 | -3.35 | 1.413 | 5.095", "-0.62 | -2.26 | 0.617 | 3.989", "-0.31 | -1.13 | 0.148 | 3.032", "0.00 | 0.00 | 0.000 | 2.141", "0.25 | 0.92 | 0.092 | 1.432", "0.50 | 1.84 | 0.371 | 0.764", "0.75 | 2.75 | 0.864 | 0.231", "1.00 | 3.67 | 1.643 | 0.000", "1.20 | 4.42 | 2.586 | 0.225", "1.33 | 4.87 | (3.295) | 0.633", "1.46 | 5.37 | (4.281) | 1.445", "1.59 | 5.84 | – | 2.654"]}, "repeats": {"HSE06_in_72_sites_at_one_k_point": {"level_above_valence_band_eV": 5.26, "distance_u½Å": 3.27, "relaxation_energies_eV": [1.96, 2.45], "barriers_eV": {"electron": 0.0, "hole": "not found, as too few points count"}, "sum_of_that_cell's_own_two_relaxation_energies_at_those_structures_eV": {"HSE06 in our DFT code": 3.577, "HSE06 in VASP 6.6.1, at 600 eV": 3.567, "the RPA on HSE06's orbitals, in our DFT code, for which one k-point is rough, above all in a narrow gap": 3.782}}, "HSE06_in_288_sites_at_one_k_point": {"level_above_valence_band_eV": 5.29, "distance_u½Å": 3.58, "relaxation_energies_eV": [1.97, 2.45], "barriers_eV": {"electron": 0.0, "hole": "not found, as too few points count"}, "cross_sections_at_300_K_cm²": {"electron": 3.6e-18}}}, "host_crystal": {"primitive_cell_Å": ["4.9192 0.0000 0.0000", "-2.4596 4.2602 0.0000", "0.0000 0.0000 5.4160"], "supercell_matrix": [[-2, 1, 0], [-2, -3, 0], [2, 1, 2]], "nearest_image_Å": 13, "means_over_directions_in_r²SCAN": {"optical_permittivity": 2.4, "static_permittivity": 4.5, "mean_longitudinal_optical_phonon_meV": 124}, "masses_of_one_band_and_valley_in_HSE06": {"electron": {"density_of_states": 0.49, "harmonic_mean": 0.49}, "hole": {"density_of_states": 4.2, "harmonic_mean": 3.0}}}, "notes_on_the_results": {"notes_with_values_in_HSE06_unless_they_name_another_method": ["F_i–H_i(-1) is never the lowest charge (a negative U), by at least 1.25 eV: 0 and -2 are equal at 6.53 eV from the valence band's edge.", "In the search for starts this pair at -2 lay above its separated parts at every Fermi level, so there it isn't bound, and would last only while they can't move.", "In r²SCAN the range of the hole's barrier includes an extension from a point at which two orbitals seem to mix, which tends to be too high.", "A level that involves a strongly relaxed state can depend on the cell. "]}, "run_times": ["HSE06 relaxation and search for lower electronic states in our DFT code, 3 runs (146 atoms): 23 to 25 s each on one H200.", "HSE06 in our DFT code: both charges' relaxations, the points of both curves, and the searches for lower electronic states, 3 runs (74 to 290 atoms): 89 to 345 s each on one H200.", "HSE06 relaxation of the perfect supercell, and band edges in the primitive cell, in our DFT code, 3 runs (72 to 288 atoms): 14 to 18 s each on one H200.", "HSE06 electron–phonon couplings with the band edges in our DFT code, 2 runs (146 to 290 atoms): 111 to 349 s each on one H200.", "DD-r²SCAN in our DFT code: both charges' relaxations, the points of both curves, and the searches for lower electronic states (146 atoms): 196 s on one H200.", "DD-r²SCAN relaxation of the perfect supercell, and band edges in the primitive cell, in our DFT code (144 atoms): 16 s on one H200.", "HISS in our DFT code: both charges' relaxations, the points of both curves, and the searches for lower electronic states (146 atoms): 199 s on one H200.", "HISS relaxation of the perfect supercell, and band edges in the primitive cell, in our DFT code (144 atoms): 24 s on one H200.", "r²SCAN in our DFT code: both charges' relaxations, the points of both curves, and the searches for lower electronic states (146 atoms): 289 s on 32 vCPUs (AMD EPYC).", "r²SCAN relaxation of the perfect supercell, and band edges in the primitive cell, in our DFT code (144 atoms): 10 s on 32 vCPUs (AMD EPYC).", "two points in the RPA on HSE06's orbitals in our DFT code, in the small cell, 2 runs (74 atoms): 118 to 201 s each on one H200."]}